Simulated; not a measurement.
{"formula": "Be2Ge2As3P", "space_group": "C2", "property": "infrared spectrum", "method": {"name": "r²SCAN, from the harmonic vibrations at Γ and the Born charges", "program": "dft", "known_error": "In our tests of r²SCAN on 200 measured infrared and Raman lines of 41 crystals, half of the frequencies were within 1.6% and nine in ten within 7%, soft ones worst, but no intensity was compared with a measurement."}, "notes": ["By symmetry, the optical modes are 10A + 11B, seen in both Raman and infrared spectra.", "The lines are at their harmonic, transverse frequencies. Stability away from Γ wasn't calculated. Intensities are areas, averaged over directions and for a mole of the formula as it's written. A relative one has the largest as 100. Brackets give the direction of the field that is absorbed. Only the main shares of the kinetic energy are given. A line with no motion named may still stretch bonds."], "caution": "Some of these results are doubtful; see the notes after them.", "values": {"infrared_active_lines": 21, "strongest_line_cm-1": 569, "its_intensity_km_per_mol": 342, "total_intensity_km_per_mol": 1420, "highest_polar_longitudinal_frequency_cm-1": 579, "lines": [{"frequency_cm-1": 113, "symmetry": "A (∥ b)", "relative_intensity": 0, "raman_active": true, "kinetic_energy": "As 51%, Ge 43%"}, {"frequency_cm-1": 114, "symmetry": "B (⊥ b)", "relative_intensity": 0, "raman_active": true, "kinetic_energy": "As 50%, Ge 43%"}, {"frequency_cm-1": 152, "symmetry": "A (∥ b)", "relative_intensity": 3, "raman_active": true, "kinetic_energy": "As 78%, Ge 17%"}, {"frequency_cm-1": 157, "symmetry": "B (⊥ b)", "relative_intensity": 11, "raman_active": true, "kinetic_energy": "As 62%, Ge 30%"}, {"frequency_cm-1": 157, "symmetry": "A (∥ b)", "relative_intensity": 0, "raman_active": true, "kinetic_energy": "As 51%, Ge 40%"}, {"frequency_cm-1": 173, "symmetry": "B (⊥ b)", "relative_intensity": 8, "raman_active": true, "kinetic_energy": "As 70%"}, {"frequency_cm-1": 222, "symmetry": "A (∥ b)", "relative_intensity": 0, "raman_active": true, "kinetic_energy": "As 68%, Ge 20%"}, {"frequency_cm-1": 228, "symmetry": "B (⊥ b)", "relative_intensity": 3, "raman_active": true, "kinetic_energy": "As 70%, P 16%"}, {"frequency_cm-1": 267, "symmetry": "B (⊥ b)", "relative_intensity": 5, "raman_active": true, "kinetic_energy": "As 40%, Ge 32%, P 25%"}, {"frequency_cm-1": 269, "symmetry": "A (∥ b)", "relative_intensity": 0, "raman_active": true, "kinetic_energy": "Ge 58%, As 41%"}, {"frequency_cm-1": 274, "symmetry": "B (⊥ b)", "relative_intensity": 10, "raman_active": true, "kinetic_energy": "Ge 42%, As 35%, P 19%"}, {"frequency_cm-1": 278, "symmetry": "B (⊥ b)", "relative_intensity": 15, "raman_active": true, "kinetic_energy": "As 50%, Ge 42%"}, {"frequency_cm-1": 280, "symmetry": "A (∥ b)", "relative_intensity": 18, "raman_active": true, "kinetic_energy": "Ge 56%, As 43%"}, {"frequency_cm-1": 336, "symmetry": "A (∥ b)", "relative_intensity": 9, "raman_active": true, "kinetic_energy": "P 61%, Ge 29%"}, {"frequency_cm-1": 366, "symmetry": "B (⊥ b)", "relative_intensity": 21, "raman_active": true, "kinetic_energy": "P 77%, Ge 20%"}, {"frequency_cm-1": 488, "symmetry": "B (⊥ b)", "relative_intensity": 23, "raman_active": true, "kinetic_energy": "Be 96%", "motion": "stretches Be–As"}, {"frequency_cm-1": 491, "symmetry": "A (∥ b)", "relative_intensity": 12, "raman_active": true, "kinetic_energy": "Be 93%", "motion": "stretches Be–As"}, {"frequency_cm-1": 524, "symmetry": "B (⊥ b)", "relative_intensity": 87, "raman_active": true, "kinetic_energy": "Be 89%", "motion": "stretches Be–As"}, {"frequency_cm-1": 525, "symmetry": "A (∥ b)", "relative_intensity": 68, "raman_active": true, "kinetic_energy": "Be 91%", "motion": "stretches Be–As"}, {"frequency_cm-1": 561, "symmetry": "A (∥ b)", "relative_intensity": 19, "raman_active": true, "kinetic_energy": "Be 92%", "motion": "stretches Be–As and Be–P"}, {"frequency_cm-1": 569, "symmetry": "B (⊥ b)", "relative_intensity": 100, "raman_active": true, "kinetic_energy": "Be 81%, P 16%", "motion": "stretches Be–P"}]}, "structure": {"cell": {"a": 11.985, "b": 5.35, "c": 5.342, "beta": 116.46}, "sites": [["Be", "4c", 0.1216, 0, 0.863], ["Ge", "4c", 0.1236, 0.4865, 0.379], ["As", "2a", 0, 0.7696, 0], ["As", "4c", 0.2501, 0.2428, 0.2199], ["P", "2b", 0, 0.2192, 0.5]], "relaxed_in": "r²SCAN", "starting_structure": "a calculated one from the Open Quantum Materials Database"}, "ground_state": {"method": "r²SCAN", "program": "dft", "energy_above_hull_meV_per_atom": 3, "magnetic_order": "none"}, "notes_on_the_results": {"notes": ["The second strongest line, at 524 cm⁻¹, is 87% as strong as the strongest, so a small error could make them change places.", "The Born charges, as means over directions and each element's atoms, are 0.99 for Be, 1.80 for Ge, −1.30 for As and −1.67 for P.", "The remaining notes are on the crystal's structure and ground state.", "At its size, the gap in r²SCAN is typically 20 to 40% too narrow, by our tests, and can be under half the real one."]}, "run_times": {"this_property": ["r²SCAN DFPT Γ-point phonons, permittivity and Born charges with their ground state (8 atoms, 128 k-points, 1,728-point non-uniform k-mesh for the field's response in a reduced basis): 7.4 min on 16 vCPUs (AMD EPYC)."]}}